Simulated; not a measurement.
{"formula": "Ac2O3", "space_group": "P-3m1", "property": "relaxed structure and formation energy", "method": {"name": "r²SCAN", "program": "dft", "known_error": "On oxides and halides in our tests, it missed measured formation enthalpies by 0.07 eV per atom and volumes by 1% on average."}, "notes": ["A learned potential took the relaxation's first steps, and DFT finished it. No distortion of lower symmetry was looked for, except any that an order of spins or orbitals brings, so the crystal may be unstable against one.", "The values with spin–orbit coupling rest on a further run, with no atom moved. All the others leave it out.", "The hull is built from a list of measured and predicted phases of these elements, in the same method. Most of those were relaxed by a learned potential and then loosely by DFT, which in a few left the potential's cell as it was.", "A label such as O1 counts that element's sites, in the structure's order.", "The formation energy is relative to fcc Ac and O₂ molecules.", "Actinium has no stable isotope, so this crystal is radioactive.", "The gap in r²SCAN is typically 20 to 30% too narrow, by our tests.", "With spin–orbit coupling a gap in r²SCAN is usually too narrow, so it needn't be nearer the real one than the gap without."], "structure": {"cell": {"a": 4.095, "c": 6.315}, "sites": [["Ac", "2d", "1/3", "2/3", 0.2453], ["O", "1a", 0, 0, 0], ["O", "2d", "1/3", "2/3", 0.6445]], "relaxed_in": "r²SCAN", "before_relaxation": {"source": "a measured one from the Crystallography Open Database", "space_group": "P-3m1", "cell": {"a": 4.08, "c": 6.3}, "sites": [["Ac", "2d", "1/3", "2/3", 0.235], ["O", "1a", 0, 0, 0], ["O", "2d", "1/3", "2/3", 0.63]]}}, "values": {"formation_energy_eV_per_atom": -3.6, "energy_above_hull_meV_per_atom": 0, "cohesive_energy_eV_per_atom": 6.71, "band_gap_eV": 4.08, "gap_is_direct": false, "least_direct_gap_eV": 4.33, "density_g_per_cm3": 9.09, "volume_Å3_per_atom": 18.34, "magnetic_order": "none", "formation_energy_with_spin_orbit_eV_per_atom": -3.596, "band_gap_with_spin_orbit_eV": 3.97, "least_direct_gap_with_spin_orbit_eV": 4.23, "dimensions_of_bonding": 3, "is_polar": false, "nearest_neighbours_Å": {"Ac–O": 2.46}, "neighbours": {"Ac": "7 O (3 at 2.46, 1 at 2.52 and 3 at 2.83 Å)", "O1": "6 Ac at 2.83 Å", "O2": "4 Ac (3 at 2.46 and 1 at 2.52 Å)"}, "shortest_distances_of_other_pairs_Å": {"Ac–Ac": 3.9}, "lowest_mixture_of_other_formulas": [{"formula": "Ac7O12", "space_group": "R-3", "share_of_atoms": 0.76, "formation_energy_eV_per_atom": -3.233, "structure_is_by_analogy": true}, {"formula": "AcO", "space_group": "P6_3/mmc", "share_of_atoms": 0.24, "formation_energy_eV_per_atom": -2.827, "structure_is_from": "the Materials Project"}], "energy_above_that_mixture_meV_per_atom": -464}, "measured": ["Measured at an unlisted temperature: a = 4.080 Å and c = 6.300 Å (Zachariasen, Acta Crystallographica, 1949; COD 2310018). The relaxed volume is 1.0% larger. In the measured cell, the relaxed fractional coordinates put every atom within 0.10 Å of its measured place.", "Measured: density 9.19 g/cm³ (hexagonal La2O3 type, X-ray diffraction).", "Measured: density 9.19 g/cm³ (hexagonal, 293 K).", "Measured: volume 18.16 Å³/atom (diffraction)."], "notes_on_the_results": {"notes": ["Through its 7 O, Ac shares edges with 12 Ac, and corners with 3 Ac.", "Another structure of this formula, one built by analogy with a form of La₂O₃, in space group Ia-3, lies 14 meV per atom above the crystal.", "The relaxed crystal is itself among the listed phases, one from the Materials Project, and the Materials Project or the COD lists a sample in its space group.", "No moments survive from a start with parallel spins.", "The band gap is indirect, from a point near k = (0.26, 0.24, 0.49) to Γ. The least direct gap lies at K. Here k is in the reciprocal axes of the conventional cell."]}, "run_times": {"relaxation_and_ground_state": ["r²SCAN single point, 3 runs (5 atoms): from 4 s (100 k-points) to 13 s (144 k-points, spin-polarised) on 4 vCPUs (AMD EPYC), summing to 24 s.", "r²SCAN relaxation (5 atoms, 144 k-points, 7 steps): 22 s on 4 vCPUs (AMD EPYC).", "r²SCAN single point with band energies, 3 runs (5 atoms, 144 k-points): from 6 s (bands at 21 k-points) to 8 s (bands at 104 k-points) on 4 vCPUs (AMD EPYC), summing to 21 s.", "r²SCAN+SOC single point with band energies (5 atoms, 100 k-points, bands at 8 k-points): 17 s on 4 vCPUs (AMD EPYC).", "r²SCAN+SOC single point with band energies (5 atoms, 100 k-points, with a search for the band edges over many further k-points): 20 s on 16 vCPUs (AMD EPYC).", "Together these used 11 vCPU-minutes."]}}